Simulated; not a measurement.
{"formula": "MnPd2Zn", "space_group": "Pmmm", "property": "orbital make-up of the electronic states", "method": {"name": "r²SCAN, with Löwdin's projections of the states", "program": "our DFT code", "known_error": "In our tests on 61 crystals, our DFT code and VASP agreed within 0.05 eV on a centre and 1 point on a share nine times in ten, but another choice of orbitals often changes a share by 10 to 60% of itself, and typically moves a centre by 0.1 eV, or by 0.3 for an early metal's d and 0.7 for a metal's p."}, "notes": ["Our DFT code projects the states on free atoms' orbitals, made orthogonal by Löwdin's method, and our own script averages over energy, so counts and shares are approximate.", "A shell's centre is the mean energy of the middle 80% of its filled states, over all its element's atoms, and its marks are the means around their 10% and 90% points. Its count includes its share of the bonds, so a formally empty shell has one too.", "In our tests against measurement (in arXiv:1505.05245 and arXiv:2007.11150), r²SCAN put the d states of Zn and Cd 1.6 to 3.2 eV too high.", "Energies are from the Fermi level, and states are counted down to −12 eV, or −17 for Zn 3d. A shell may have gaps between its marks, so its centre is a mean and needn't be a level. Weight in a distant band can pull a mark far out, and the centre too.", "Densities of states are of both spins, and are converged to about 5%, except beside narrow peaks and in dips. Those at the Fermi level are averaged over about 0.1 eV, so beside a steep edge they take in its tail.", "The remaining notes are on the crystal's structure and ground state.", "r²SCAN can give a metal moments that are too large, or that the real one lacks, and can choose the wrong order."], "caution": "Some of these results are doubtful; see the notes after them.", "values": {"filled_shells": {"Mn 3d": {"electrons_per_atom": 5.4, "centre_eV": -3.57, "lower_mark_eV": -5.1, "upper_mark_eV": -1.8}, "Pd 4d": {"electrons_per_atom": 9.5, "centre_eV": -3.58, "lower_mark_eV": -5.4, "upper_mark_eV": -2.0}, "Zn 3d": {"electrons_per_atom": 10.0, "centre_eV": -7.64, "lower_mark_eV": -7.9, "upper_mark_eV": -6.9}}, "states_at_the_fermi_level_per_eV_per_atom": 0.22, "mean_states_per_eV_per_atom_in_ranges_from_the_fermi_level": {"−1.5 to 0 eV": 0.25, "−0.3 to 0 eV": 0.17, "0 to 0.3 eV": 0.3, "0 to 1.5 eV": 0.52}, "shares_at_the_fermi_level_percent": {"Mn 3d": 18, "Pd 4d": 17, "Zn 3d": 1, "the rest": 64}, "states_at_the_fermi_level_per_eV_per_atom_of_its_element": {"Mn 3d": 0.16, "Pd 4d": 0.075, "Zn 3d": 0.005}}, "structure": {"cell": {"a": 2.873, "b": 3.472, "c": 5.756}, "sites": [["Mn", "1a", 0, 0, 0], ["Pd", "2t", 0.5, 0.5, 0.2534], ["Zn", "1c", 0, 0, 0.5]], "relaxed_in": "r²SCAN", "starting_structure": "a calculated one from the Alexandria database"}, "ground_state": {"method": "r²SCAN", "program": "our DFT code", "energy_above_hull_meV_per_atom": 8, "magnetic_order": "antiferromagnetic"}, "notes_on_the_results": {"notes": ["Within 1.5 eV of the Fermi level the density of states, per eV and atom and averaged over about 0.1 eV, is highest (0.72) at the lower end of that range. Within 1.5 eV of the Fermi level it is lowest (0.14) at −0.45 eV.", "The rest of the states lies in shells that aren't named, such as most elements' outer s, or in no orbital, as between the atoms. At the Fermi level it is so large that the named shells are a poor description. Most metals' empty p shells aren't projected on, so their neighbours' counts and shares take in part of that weight.", "The remaining notes are on the crystal's structure and ground state.", "The crystal's relaxation began in space group P4/mmm with 4 atoms in the primitive cell, and didn't keep that symmetry.", "Against the structure on which the magnetic orders were first compared, the lowest one's relaxation strains the crystal by up to 9.9%."]}, "run_times": {"this_property": ["Our DFT code, r²SCAN single point with density of states (8 atoms, 360 k-points, 2,736-point k-mesh for the density of states, spin-polarised): 57 s on 16 vCPUs (AMD EPYC)."]}}